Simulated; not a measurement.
{"formula": "NaRhTeO6", "space_group": "P-31c", "property": "magnetocrystalline anisotropy and orbital moments", "method": {"name": "r²SCAN with spin–orbit coupling, by second variation with a local stand-in for r²SCAN's exchange–correlation kernel in the spins' response", "program": "dft", "known_error": "Our tests hardly cover such a crystal, and so don't give its error."}, "notes": ["These values belong to the calculated collinear order, which may well not be the real one, and another order would have others.", "Orbital moments are means over a site's atoms, within atomic spheres, in second variation, and positive where parallel to the atom's spin.", "With 4d and 5d ions we have set three insulators against measurements, whose sizes are uncertain by a factor of two or three. For SrRu₂O₆ and NaOsO₃ r²SCAN gave the measured easy axis, but a smaller size, by up to about five times, or fifteen with canting left out. For (NH₄)₂ReF₆, with rubidium standing in for its ammonium, it gave about twice the size that a powder's susceptibility suggests, and the other sign.", "The finest k-mesh has 1,568 points, with 133 empty bands and a smearing of 0.1 eV.", "The anisotropy is for 0 K, and includes the dipolar energy. We haven't tested the orbital moments against measurements.", "The remaining notes are on the crystal's structure and ground state.", "Without a U, r²SCAN can turn an insulating oxide or halide with moments into a metal.", "The magnetic orders were compared without spin–orbit coupling, which is strong on Rh, and can change which is lowest.", "r²SCAN can give a metal moments that are too large, or that the real one lacks, and can choose the wrong order."], "caution": "Some of these results are doubtful; see the notes after them.", "structure": {"cell": {"a": 5.159, "c": 10.184}, "sites": [["Na", "2b", 0, 0, 0], ["Rh", "2c", "1/3", "2/3", 0.25], ["Te", "2d", "2/3", "1/3", 0.25], ["O", "12i", 0.0019, 0.3736, 0.6447]], "relaxed_in": "r²SCAN", "starting_structure": "a calculated one from the Alexandria database"}, "values": {"anisotropy_constant_MJ_per_m3": -3.98, "anisotropy_energy_meV_per_magnetic_atom": -2.9, "easy_plane_at_right_angles_to": "c", "direction_is_clear_of_the_known_error": null, "spin_magnetisation_T": 0.2, "orbital_moments_μB": {"spins along c": {"Rh": 0.046, "O": 0.004}, "spins along [1 −1 0]": {"Rh": 0.094, "O": 0.005}}}, "ground_state": {"method": "r²SCAN", "program": "dft", "energy_above_hull_meV_per_atom": 80, "magnetic_order": "ferromagnetic", "kind_of_order_is_decided_in_this_method": false}, "notes_on_the_results": {"notes": ["These values may be far off, even in sign, since it is an insulator whose Rh has 3 of one spin's d orbitals, and 1 of the other's, over 80% full. In a 4d or 5d ion with four d electrons, spin–orbit coupling may really cancel the moment.", "Spin–orbit coupling is added to the collinear state by second variation. In r²SCAN the spin moments within atomic spheres are Rh 0.86, O 0.14 μB.", "The spins come out lying in the plane at right angles to c. Along c they cost 2.92 meV per magnetic atom more, so K = −3.98 MJ/m³, to within about 0.17 from the k-points and their smearing.", "In meV per magnetic atom, the energy along [1 −1 0] less that along c is made of −2.92 from spin–orbit coupling in second variation and +0.00 from the dipolar fields of every atom's moment, an anion's too (without a sample's shape). Half the change in each element's spin–orbit energy is Na +0.00, Rh −3.18, Te −0.03, O +0.02. That splits what two elements cause together equally between them, and would add up to the first part if second order were exact.", "The anisotropy field 2|K|/M would be 50.4 T, but no field, magnetic hardness or energy product is given as a value where μ₀M is under 0.2 T.", "The remaining notes are on the crystal's structure and ground state.", "The magnetic order is undecided, since the lowest states are too close to rank with confidence.", "The Rh ions lie on a symmetry axis and, by a rough count from the net moment, may have their d level partly filled. Uniform strains that split it led to no clearly lower state, but no run started from a Jahn–Teller distortion that alternates from ion to ion. So r²SCAN could have missed a gap that needs such a distortion, or an order of the orbitals or charges."]}, "run_times": {"this_property": ["r²SCAN single point with force-theorem magnetic anisotropy, 2 runs (18 atoms, 196 k-points, spin-polarised): 44 s and 2.1 min (1,568-point k-mesh for the non-self-consistent bands) on 16 vCPUs (Intel Xeon).", "pymatgen, Ewald sums of magnetic dipoles: 1 s on 4 vCPUs (AMD EPYC).", "Together these used 46 vCPU-minutes."]}}